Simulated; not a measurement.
{"formula": "Cr23C6", "space_group": "Fm-3m", "property": "relaxed structure and ground state", "method": {"name": "vdW-DF3-opt2", "program": "VASP 6.6.1", "in_general": "The crystal is relaxed with density functional theory in VASP, a plane-wave PAW code, using vdW-DF3-opt2, a nonlocal van der Waals functional, with spin. DFT starts from a learned potential's guess (PET-MAD or PET-OMat) where that lies near the starting structure, and from the starting structure too where the guess goes far. A few collinear magnetic orders are tried wherever a moment survives, and the relaxation keeps the starting symmetry unless such an order lowers it. All this is at 0 K, for perfectly ordered crystals, without zero-point energy, spin–orbit coupling or a Hubbard U. VASP gives the energies, forces and stresses, and our own optimiser moves the atoms and the cell, with the stress corrected for the finite cutoff."}, "values": {"volume_Å3_per_atom": 9.93, "density_g_per_cm3": 7.31, "formation_energy_eV_per_atom": -0.118, "band_gap_eV": 0.0, "magnetic_order": "none"}, "structure": {"cell": {"a": 10.484}, "sites": [["Cr", "4a", 0, 0, 0], ["Cr", "8c", 0.25, 0.25, 0.25], ["Cr", "32f", 0.3811, 0.3811, 0.3811], ["Cr", "48h", 0, 0.1698, 0.1698], ["C", "24e", 0.2767, 0, 0]], "relaxed_in": "vdW-DF3-opt2", "starting_structure": "a measured one from the Crystallography Open Database", "before_relaxation": {"space_group": "Fm-3m", "cell": {"a": 10.65}, "sites": [["Cr", "4a", 0, 0, 0], ["Cr", "8c", 0.25, 0.25, 0.25], ["Cr", "32f", 0.3809, 0.3809, 0.3809], ["Cr", "48h", 0, 0.1699, 0.1699], ["C", "24e", 0.2765, 0, 0]]}}, "measured": ["Measured at an unlisted temperature: a = 10.650 Å (Bowman et al., Acta Crystallographica B 28, 3102, 1972; COD 2107332). The relaxed volume is 4.6% smaller. In the measured cell, the relaxed fractional coordinates put every atom within 0.01 Å of its measured place."], "notes_on_the_results": {"notes": ["Relaxed Cr₂₃C₆: space group Fm-3m, 29 atoms in the primitive cell, 9.93 Å³ per atom, 7.31 g/cm³", "Neighbours: Cr1 has 12 Cr at 2.52 Å [cuboctahedron]. Cr2 has 16 Cr (4 at 2.38 and 12 at 2.88 Å). Cr3 has 3 C at 2.07 Å and 10 Cr (1 at 2.38, 3 at 2.49 and 6 at 2.60 Å). Cr4 has 2 C at 2.10 Å (154° apart) and 12 Cr at 2.38 to 2.88 Å. C has 8 Cr (4 at 2.07 and 4 at 2.10 Å) [CCr₈ square antiprism].", "Formation energy: −0.118 eV per atom, from antiferromagnetic bcc Cr (space group Im-3m) and graphite (space group P6_3/mmc).", "Magnetism: no moments. No lower state came from starting with parallel or opposed spins.", "Band gap (vdW-DF3-opt2): none, so it is a metal. The density of states at the Fermi level, averaged over about 0.1 eV, is 0.68 per eV per atom."]}, "run_times": {"this_calculation": ["The learned potential PET-OMat, first guess at the structure, which DFT may not use (29 atoms): 7 s on 4 vCPUs (Intel Xeon).", "VASP, vdW-DF3-opt2 single point, 17 runs: from 2.7 min (29 atoms, 16 k-points, spin-polarised, light settings) to 55 min (29 atoms, 5×5×5 k-mesh, spin-polarised, light settings) on 32 vCPUs, summing to 3.2 h.", "The learned potential PET-OMat, finite-difference Hessian to precondition DFT's relaxation, 3 runs (29 atoms): 9 to 13 s each on 4 vCPUs (AMD EPYC), summing to 33 s.", "VASP, vdW-DF3-opt2 relaxation, 3 runs (29 atoms, 4×4×4 k-mesh): from 8.6 min (3 steps) to 2.6 h (spin-polarised, 7 steps) on 32 vCPUs, summing to 3.7 h.", "VASP, vdW-DF3-opt2 single point with band energies (29 atoms, 6×6×6 k-mesh, bands at 32 k-points): 14 min on 32 vCPUs (AMD EPYC).", "Together these used 226 vCPU-hours."]}}